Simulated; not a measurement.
{"formula": "YGeS", "space_group": "P4/nmm", "property": "electric field gradients and quadrupole couplings", "method": {"name": "r²SCAN", "program": "dft", "known_error": "In our tests on 74 crystals, 83 quadrupole couplings of various elements lay typically 10% from the measured ones, and within 25% four times in five, though small ones can be far off."}, "notes": ["The gradients are for atoms at rest. Vzz is the tensor's principal value of largest size. A coupling is the size of eQVzz/h, for the isotope's tabulated quadrupole moment Q (Stone, IAEA, INDC(NDS)-0833, 2021)."], "caution": "Some of these results are doubtful; see the notes after them.", "structure": {"origin_choice": 2, "cell": {"a": 3.769, "c": 8.843}, "sites": [["Y", "2c", 0.25, 0.25, 0.2961], ["Ge", "2a", 0.75, 0.25, 0], ["S", "2c", 0.25, 0.25, 0.6224]], "relaxed_in": "r²SCAN", "starting_structure": "a calculated one from the Alexandria database"}, "values": {"sites": {"Y": {"Vzz_1e21_V_per_m2": 2.51, "asymmetry": 0.0}, "Ge": {"Vzz_1e21_V_per_m2": -13.8, "asymmetry": 0.0, "isotope": "73Ge", "quadrupole_coupling_size_MHz": 65.3, "highest_NQR_line_MHz": 10.9}, "S": {"Vzz_1e21_V_per_m2": -2.56, "asymmetry": 0.0, "Vzz_axis": "along c (towards a neighbouring Y)", "isotope": "33S", "quadrupole_coupling_size_MHz": 4.29, "highest_NQR_line_MHz": 2.15}}}, "ground_state": {"method": "r²SCAN", "program": "dft", "energy_above_hull_meV_per_atom": 66, "magnetic_order": "none"}, "notes_on_the_results": {"notes": ["By Löwdin's projections, S's p orbital along the axis of Vzz holds 1.63 electrons, and the two across it 1.57 each on average. These counts move charge from anions to cations, so they compare only between sites with like neighbours, and to about 0.03 electron. In our tests an imbalance of under 0.2 electron followed the gradient poorly.", "At Y and Ge, a coarser mesh of k-points may change the gradient by up to a quarter, or by 0.04 × 10²¹ V/m² where it is small."]}, "run_times": {"this_property": ["r²SCAN single point with electric field gradients (6 atoms, 3,072 k-points): 9 s on 16 vCPUs (AMD EPYC).", "r²SCAN single point with electric field gradients (6 atoms, 1,440 k-points): 12 s on 4 vCPUs (AMD EPYC).", "r²SCAN single point (6 atoms, 648 k-points): 13 s on 4 vCPUs (Intel Xeon).", "Together these used 4.1 vCPU-minutes."]}}